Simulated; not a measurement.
{"formula": "La6CrGe2S14", "space_group": "P1", "property": "a calculation that gave no result", "of": {"calculation": "the electrons' response", "settings": {"functional": "hse06"}}, "method": {"name": "the electrons' response in HSE06, for the crystal as relaxed in r²SCAN", "program": "dft"}, "notes": ["The remaining notes are on the crystal's structure and ground state.", "r²SCAN can choose the wrong magnetic order, or give one to a crystal that really has none."], "caution": "The crystal's structure or ground state is in some doubt; see the notes after the results.", "structure": {"cell": {"a": 5.85, "b": 10.272, "c": 10.402, "alpha": 119.22, "beta": 90.44, "gamma": 90.03}, "sites": [["La", "1a", 0, 0, 0], ["La", "1a", 0.0014, 0.4138, 0.512], ["La", "1a", 0.0048, 0.8901, 0.409], ["La", "1a", 0.4951, 0.123, 0.7645], ["La", "1a", 0.4971, 0.6466, 0.8694], ["La", "1a", 0.5004, 0.5331, 0.2759], ["Cr", "1a", 0.7343, 0.7674, 0.6369], ["Ge", "1a", 0.0792, 0.4373, 0.9708], ["Ge", "1a", 0.587, 0.0988, 0.3058], ["S", "1a", 0.2143, 0.1021, 0.3088], ["S", "1a", 0.2259, 0.3582, 0.7474], ["S", "1a", 0.2292, 0.2863, 0.0451], ["S", "1a", 0.2288, 0.6631, 0.1139], ["S", "1a", 0.4853, 0.937, 0.8973], ["S", "1a", 0.5051, 0.8471, 0.4843], ["S", "1a", 0.5072, 0.5332, 0.5561], ["S", "1a", 0.707, 0.4335, 0.968], ["S", "1a", 0.7331, 0.8731, 0.1637], ["S", "1a", 0.7343, 0.2473, 0.2279], ["S", "1a", 0.7352, 0.1791, 0.5296], ["S", "1a", 0.963, 0.0017, 0.7235], ["S", "1a", 0.9635, 0.6853, 0.7889], ["S", "1a", 0.9833, 0.6, 0.3789]], "relaxed_in": "r²SCAN", "starting_structure": "a calculated one from the Materials Project"}, "ground_state": {"method": "r²SCAN", "program": "dft", "energy_above_hull_meV_per_atom": 0, "magnetic_order": "antiferromagnetic"}, "notes_on_the_results": {"notes": ["It was stopped before it finished.", "The remaining notes are on the crystal's structure and ground state.", "The crystal's relaxation began in space group P3 with 23 atoms in the primitive cell, and didn't keep that symmetry.", "Without a U, the gap in r²SCAN of a compound with moments on an open d shell can be several times too narrow."]}, "run_times": {"this_calculation": ["HSE06 single point (46 atoms, 12 k-points, spin-polarised): 3.7 min on 16 vCPUs (AMD EPYC).", "HSE06 DFPT permittivity and Born charges with their ground state, unfinished (46 atoms, 12 k-points, spin-polarised): 20 h on 32 vCPUs (Intel Xeon).", "Together these used 634 vCPU-hours."]}}